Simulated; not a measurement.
{"formula": "Ba2Pt2In3", "space_group": "C2/m", "property": "plasma frequency and Fermi velocity", "method": {"name": "r²SCAN", "program": "The DFT code and BoltzTraP2 26.3.1", "known_error": "In our tests on 28 metals, its plasma frequencies missed the measured ones by 13% in the median and were mostly too high, most of all in the magnets Fe and FeSn, at 1.7 and 2.6 times the measured."}, "notes": ["BoltzTraP2 interpolated the bands from 850 irreducible k-points. The sums over the Fermi surface are at 300 K, without spin–orbit coupling. The plasma frequency is Drude's, unscreened. All electrons are taken to have one mean free path λ, which isn't calculated. Correlations that make electrons heavier are left out."], "structure": {"cell": {"a": 11.973, "b": 4.476, "c": 8.152, "beta": 119.68}, "sites": [["Ba", "4i", 0.3613, 0, 0.2283], ["Pt", "4i", 0.3667, 0, 0.7917], ["In", "2a", 0, 0, 0], ["In", "4i", 0.1465, 0, 0.4362]], "relaxed_in": "r²SCAN", "starting_structure": "a calculated one from the Alexandria database"}, "values": {"plasma_frequency_eV": 3.54, "rms_fermi_velocity_1e5_m_per_s": 4.88, "resistivity_times_mean_free_path_1e-16_ohm_m2": 21.2, "lowest_plasma_frequency_eV": 2.6, "highest_plasma_frequency_eV": 4.42, "resistivity_times_mean_free_path_along_best_axis_1e-16_ohm_m2": 14.9, "resistivity_times_mean_free_path_along_worst_axis_1e-16_ohm_m2": 34.0}, "ground_state": {"method": "r²SCAN", "program": "dft", "energy_above_hull_meV_per_atom": 53, "magnetic_order": "none"}, "notes_on_the_results": {"notes": ["The plasma frequency is 4.42 eV along b, 3.36 at 3° from the normal to the ab plane and 2.60 at 3° from a, with a root mean square of 3.54. On their own k-mesh, these sums have 0.55 states per eV and atom at the Fermi level.", "The resistivity times λ is 14.9 × 10⁻¹⁶ Ω m² along b, 22.2 at 2° from the normal to the ab plane and 34.0 at 2° from a, with a harmonic mean of 21.2."]}, "run_times": {"this_property": ["r²SCAN single point with band energies, 5 runs (7 atoms, 240 k-points): from 9 s (bands at 128 k-points) to 18 s (bands at 320 k-points) on 16 vCPUs (AMD EPYC), summing to 64 s.", "BoltzTraP2, band interpolation and Boltzmann transport, 3 runs (7 atoms, 5 bands): from 3 s (128 irreducible k-points) to 6 s (850 irreducible k-points) on 4 vCPUs (AMD EPYC), summing to 13 s.", "Together these used 18 vCPU-minutes."]}}